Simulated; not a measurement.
{"series": "the Al 2p line of Al that is bonded to three O and two W at an interface, from that of the amorphous Al₂O₃ there, by the stack", "what_changes": "the stack, and the atom's own place and strain", "about": "These values are gathered from the members' own records, and the series may have further members that aren't given here. A pair of members is compared in the methods that have both. The methods disagree on it if two put it in opposite orders, each by more than any stated margin, and it's otherwise too close to tell if one is within that margin. Signs are counted likewise. A percentage is null where the mean size is within the margin. Agreement between methods doesn't show that they're right.", "quantities": [{"quantity": "its shift, in eV", "methods_and_checks": ["XPS binding energies by ΔSCF in VASP 6.6.1, with plane waves to 420 eV and PAW potentials, in the meta-GGA r²SCAN, the meta-GGA LAK and the GGA PBEsol, each self-consistent. A binding energy is the total energy with one core electron taken from one atom, less the ground state's, with the atoms held. The valence electrons relax about the hole. The hole is spherical and has no spin, and the other core electrons are frozen, so there are no multiplets, spin–orbit splittings, satellites or widths. The structures were relaxed beforehand in our DFT code's r²SCAN. The runs have the one k-point (¼, ¼, 0), 0.2 eV of Gaussian smearing and no spin. The electron goes to the Fermi level, so the cell stays neutral. The hole's periodic images are removed by this study's own model of a Gaussian charge between grounded plates, with the oxide's calculated optical permittivity. The metal's electrons screen the hole, partly on its own atom, whose gain is counted in the bands within about 1 eV of the Fermi level. Holes are made only in the metal and within about 5.5 Å of it, since in so small a cell a further one and its images can pull the oxide's conduction band down to the Fermi level. Each binding energy is calculated as a difference from the same line in a gas, and put on an absolute scale by the measured Al 2p at 79.33 eV in Al(C₅H₇O₂)₃ (as given in Schaaf, Lawrence Berkeley Laboratory preprint LBL-4176, 1975, on an old scale that is probably about 0.2 eV low). A shift uses no measured value. Against measurements, this study's HSE06 values (r²SCAN's at metals) were off on average by 0.32 eV (28.4%) in 55 shifts of atoms at interfaces or defects (with the right sign in 50 of the 51 of 0.3 eV or more), 0.33 eV (12.1%) in 16 shifts between layers (with the right sign in 16 of the 16 of 0.3 eV or more) and 0.42 eV (42% of a typical shift of 1 eV) in 38 lines counted from another element's or from a metal's Fermi level. Our marks are 25% with nine right signs in ten for each of the first two groups, and 0.5 eV for the third. By those, the first misses. Without GeO₂'s values, whose miss led us to change Ge's PAW file, the first group was 0.29 eV (26.6%) off, and the first misses. 49 more measured values have no calculated one. A measured peak's assignment to a bonding is itself often inferred, and some were measured on another shell, as Ga's and Ge's 3d. As a test of the frozen core, HSE06's shifts between gas molecules were set against all-electron ΔSCF in PySCF: Al 2p was, on average over 2 shifts, 0.15 eV (12%) off. Each value is one atom's, in one small model, and atoms of one bonding differ by a few tenths of an eV in a glass. The core is frozen but for the hole."], "members": [{"member": "Al137 in a stack of amorphous Al₂O₃ between W(110) electrodes, 2.3 Å into the amorphous Al₂O₃ from the electrode's outer plane at interface 1", "note": "At a gate the oxide's mean line has the screening of up to three holes, which the metal screens unevenly, so it's uncertain by a few tenths of an eV.", "r²SCAN": -1.6, "LAK": -1.63, "PBEsol": -1.42}, {"member": "Al219 in a stack of amorphous Al₂O₃ between W(110) electrodes with 6.2 more O per nm², 2.1 Å into the amorphous Al₂O₃ from the electrode's outer plane at interface 1", "note": "At a gate the oxide's mean line has the screening of up to three holes, which the metal screens unevenly, so it's uncertain by a few tenths of an eV.", "r²SCAN": -1.62, "LAK": -1.69, "PBEsol": -1.44}], "agreement": {"margin": 0.1, "all methods": {"on_each_member's_sign": {"agree": 2, "disagree": 0}, "on_each_pair's_order": {"agree": 0, "disagree": 0, "too_close_to_tell": 1}}, "LAK against r²SCAN": {"on_each_member's_sign": {"agree": 2, "disagree": 0}, "on_each_pair's_order": {"agree": 0, "disagree": 0, "too_close_to_tell": 1}, "mean_difference": -0.05, "mean_absolute_difference_as_percent_of_the_mean_size": 3.1, "mean_absolute_difference_in_changes_between_members_as_percent_of_their_mean_size": null}, "PBEsol against r²SCAN": {"on_each_member's_sign": {"agree": 2, "disagree": 0}, "on_each_pair's_order": {"agree": 0, "disagree": 0, "too_close_to_tell": 1}, "mean_difference": 0.18, "mean_absolute_difference_as_percent_of_the_mean_size": 11.2, "mean_absolute_difference_in_changes_between_members_as_percent_of_their_mean_size": null}}}]}